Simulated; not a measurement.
{"property": "core-level binding energies and their shifts (XPS)", "surface": "bare Mo(110)", "species": "SiH2 (silylene), adsorbed whole. Its Si is bonded to 4 Mo of the surface; 1 of its H is bonded to 1 Mo of the surface.", "structure_from": "r²SCAN+rVV10 in our DFT code relaxed it, after a search with a learned potential. It's the lowest structure found in which the adsorbate stays whole, but the search also met a lower product of a reaction. In that functional it lies at -4.84 eV from the clean slab and the free adsorbate.", "series": ["Core levels after adsorption of SiHx on bare Mo(110), changing the number of H", "Core levels after adsorption of SiH2 on the close-packed faces of bare metals, changing the metal", "Core levels after adsorption of SiH2 on the metals, nitrides and oxides that meet in selective deposition, changing the surface"], "slab": "The slab was cut from the bulk crystal, with 4 atomic layers. The lowest 2 are held at the bulk's places. Here its cell has 64 Mo, Si and 2 H in all, on 1.12 nm², which makes 0.89 of the added species per nm².", "definition": "A binding energy is the energy that takes one electron out of that atom's core shell, with the other electrons relaxed and the nuclei held, as in the main line of an X-ray photoelectron spectrum (XPS). It counts from the Fermi level. For a shift from a gas, the clean face's work function is added. A shift is this line less the other, so that a positive one is a higher binding energy. Its initial-state part is the change in the depth of the shell's Kohn–Sham level without a hole, and its final-state part is the rest, which is negative where the hole is better screened. Satellites, multiplets and vibrations are left out.", "method": "Plane-wave PAW DFT in VASP 6.6.1, in r²SCAN, RPBE and PBEsol, all on that one structure, with a cutoff of 450 eV, real-space projectors, Gaussian smearing of 0.15 eV, a Γ-centred 3×3 mesh, and the Coulomb kernel cut off across the vacuum. The PAW files are Mo_sv, Si_GW and H. Each energy is the difference of two self-consistent total energies, with and without the hole (ΔSCF). The hole is spherical and has no spin, and the rest of the core is frozen. The runs have no spin. The electron goes to the Fermi level. Our own classical correction, for a charge and its mirror image with the calculated dipole, takes out the repulsion of the hole's periodic images. Charges are Bader's, from critic2, and count the hole's own. They're only a rough guide to a shift, since a hole makes its atom's basin swell, and the border between two atoms of one element moves easily. So a species' gain of Bader electrons overstates what the hole draws from the slab, most of all where its atom is bonded to the surface. A bond here is a distance within about 0.4 Å of the sum of two covalent radii.", "scale": "The calculation gives only differences, so each functional is made to match one measured line of each element, which no shift depends on: Si 2p3/2 at 107.1 eV in SiH4 gas (our estimate from the 107.3 eV that Ozaki et al., 2016 give for Si 2p, which we take for the doublet's centre); Mo 3d5/2 at 227.9 eV from the Fermi level in molybdenum (as given by the X-Ray Data Booklet).", "known_errors": "Our lab check was on faces of metals, clean and with atoms or small molecules. r²SCAN missed 19 measured shifts of the substrate's own top atoms by 0.07 eV on average, or 20% of their mean size (RPBE by 0.06 eV and PBEsol by 0.06 eV), and by 0.1 at most, and had the right sign in 15 of the 15 of 0.2 eV or more. It missed 34 binding energies by 0.20 eV on average, or 0.05% (RPBE by 0.26 eV and PBEsol by 0.27 eV), and by 0.7 at most. In a change of those from one species or surface to another it missed by 0.29 eV, or 23% of the changes' mean size. That met our own marks. It had no case like this one, with such a species on this sort of substrate, so these values' errors may be larger. On the molecules by which we chose the PAW files, r²SCAN's shifts differed on average from those of all-electron PySCF, whose whole core relaxes, by 0.18 eV for Si (7%; 6 molecules; 0.11 eV in the final-state part alone) and 0.17 eV for Mo (3%; 4 molecules; 0.04 eV in the final-state part alone). In tests on Al, Cu or Ru, a line moved by 0.02 eV on average and 0.07 at most with the holes twice as far apart, at the same coverage (6 holes, in PBEsol); by 0.01 eV on average and 0.02 at most with a finer k-mesh (6 holes, in PBEsol); by 0.04 eV on average and 0.14 at most with a cutoff of 600 eV and exact projectors (6 holes, in r²SCAN). At the top of a tall species the holes' distance moved one by 0.11 eV. No thicker slab of a metal was tested. No shift of a surface species from a free molecule was checked against measurements, and such a one also has the error of the face's vacuum level. The lines are for this coverage, and include the field of the species in the other cells. In three PBEsol tests outside metals, a quarter of the coverage moved a line by 0.14 to 0.37 eV, or 14 to 27% of the species' change to the vacuum level. A line also depends on its structure: bonds 0.02 Å shorter moved one molecule's Hf 4f by 0.22 eV.", "substrate": {"about": "Its own lines are of a hole in a supercell of 64 atoms of the bulk crystal, at the slab's calculated lattice. The scales' crystals have lattices of their own, so even a pure metal's line can differ a little from the one that sets its scale.", "binding_energy_eV": {"Mo 3d5/2": {"r²SCAN": 227.9, "RPBE": 227.9, "PBEsol": 227.9}}, "clean_face's_work_function_eV": {"r²SCAN": 4.63, "RPBE": 4.45, "PBEsol": 4.74}, "work_function_with_the_species_in_r²SCAN_eV": 4.6}, "lines": [{"line": "Si 2p3/2", "atom": "Si1", "which_is": "Si in SiH2, bonded to 2 H, and to 4 Mo of the surface", "atoms_like_it_with_itself": 1, "bond_lengths_ang": {"H": [1.49, 1.71], "surface Mo": [2.47, 2.47, 2.79, 2.93]}, "height_over_the_clean_face's_outermost_heavy_atom_ang": 1.9, "binding_energy_eV": {"r²SCAN": 99.1, "RPBE": 99.19, "PBEsol": 99.28}, "shifts": [{"from": "free SiH2's Si bonded to 2 H", "eV": {"r²SCAN": -4.55, "RPBE": -4.66, "PBEsol": -4.4}, "initial-state_part_in_r²SCAN_eV": -0.18, "final-state_part_in_r²SCAN_eV": -4.37}], "in_r²SCAN": {"bader_charge_without_and_with_the_hole_e": [0.69, -0.12], "species'_gain_of_bader_electrons_with_the_hole": 1.19, "correction_for_the_hole's_images_already_included_eV": 0.0}}, {"line": "Mo 3d5/2", "atom": "Mo2", "which_is": "surface Mo bonded to H and 10 Mo, and to Si of the species", "atoms_like_it_with_itself": 1, "bond_lengths_ang": {"H": [1.83], "Mo": "2.68 to 3.23", "species Si": [2.47]}, "height_over_the_clean_face's_outermost_heavy_atom_ang": 0.0, "binding_energy_eV": {"r²SCAN": 227.62, "RPBE": 227.62, "PBEsol": 227.6}, "shifts": [{"from": "the substrate's own line", "eV": {"r²SCAN": -0.28, "RPBE": -0.28, "PBEsol": -0.29}, "initial-state_part_in_r²SCAN_eV": -0.26, "final-state_part_in_r²SCAN_eV": -0.02}], "in_r²SCAN": {"bader_charge_without_and_with_the_hole_e": [0.12, -0.37], "correction_for_the_hole's_images_already_included_eV": 0.0}}, {"line": "Mo 3d5/2", "atom": "Mo3", "which_is": "surface Mo bonded to 10 Mo, and to Si of the species", "atoms_like_it_with_itself": 3, "bond_lengths_ang": {"Mo": "2.70 to 3.17", "species Si": [2.79]}, "height_over_the_clean_face's_outermost_heavy_atom_ang": 0.1, "binding_energy_eV": {"r²SCAN": 227.75, "RPBE": 227.73, "PBEsol": 227.73}, "shifts": [{"from": "the substrate's own line", "eV": {"r²SCAN": -0.14, "RPBE": -0.17, "PBEsol": -0.17}, "initial-state_part_in_r²SCAN_eV": -0.03, "final-state_part_in_r²SCAN_eV": -0.11}], "in_r²SCAN": {"bader_charge_without_and_with_the_hole_e": [0.09, -0.36], "range_of_the_like_atoms'_initial-state_shifts_from_this_one_eV": [-0.18, 0.02], "correction_for_the_hole's_images_already_included_eV": 0.0}}], "agreement_of_the_functionals": {"shifts_whose_sign_they_agree_on": 3, "shifts_whose_sign_they_disagree_on": 0, "their_mean_span": "0.10 eV, or 6% of the shifts' mean size"}, "clean_face's_top_atoms'_binding_energies_in_r²SCAN_eV": ["Mo bonded to 10 Mo, 0.0 Å deep: 227.71", "Mo bonded to 14 Mo, 2.1 Å deep: 228.03"], "structure": {"about": "In Å, with z along the outward normal. The atoms with lines are numbered, and the rest of the species and the slab's nearest atoms follow.", "cell_ang": [[10.891, 0.0, 0.0], [-3.63, 10.268, 0.0], [0.0, 0.0, 20.0]], "atoms": ["Si1 0.00 0.00 0.00", "Mo2 -1.00 -1.28 -1.85", "Mo3 1.74 -1.23 -1.80", "H 0.00 0.04 1.49", "H -1.20 -1.21 -0.04", "Mo 0.86 1.35 -1.88", "Mo -1.90 -2.55 -4.04", "Mo 2.66 0.04 -4.01", "Mo 0.83 -2.53 -4.01", "Mo 2.64 -3.79 -1.88", "Mo 4.46 -1.24 -1.87", "Mo -3.73 -1.23 -1.88", "Mo -0.06 0.04 -4.04", "Mo -0.05 -3.83 -1.88", "Mo -1.86 1.34 -1.82", "Mo -2.79 0.03 -4.01", "Mo 3.57 1.31 -1.87", "Mo -2.80 -3.83 -1.90", "Mo 3.55 -2.52 -4.01"]}, "run_times": ["the ground state of a slab in VASP, in PBEsol and then RPBE and then r²SCAN (67 atoms): 2,171 s on 16 vCPUs (AMD EPYC).", "a core hole of a slab in VASP, in PBEsol and then RPBE and then r²SCAN, 3 runs (67 atoms): 2,157 to 2,985 s each on 16 vCPUs (AMD EPYC, Intel Xeon)."]}